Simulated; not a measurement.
{"formula": "Ca6GaSb2", "space_group": "P-62m", "property": "orbital make-up of the electronic states", "method": {"name": "r²SCAN+rVV10, with Löwdin's projections of the states", "program": "our DFT code", "known_error": "In our tests on 61 crystals, our DFT code and VASP agreed within 0.05 eV on a centre and 1 point on a share nine times in ten, but another choice of orbitals often changes a share by 10 to 60% of itself, and typically moves a centre by 0.1 eV, or by 0.3 for an early metal's d and 0.7 for a metal's p."}, "notes": ["Our DFT code projects the states on free atoms' orbitals, made orthogonal by Löwdin's method, and our own script averages over energy, so counts and shares are approximate.", "A shell's centre is the mean energy of the middle 80% of its filled states, over all its element's atoms, and its marks are the means around their 10% and 90% points. Its count includes its share of the bonds, so a formally empty shell has one too.", "Energies are from the Fermi level, and states are counted down to −17 eV. A shell may have gaps between its marks, so its centre is a mean and needn't be a level. Weight in a distant band can pull a mark far out, and the centre too.", "Densities of states are of both spins, and are converged to about 5%, except beside narrow peaks and in dips. Those at the Fermi level are averaged over about 0.1 eV, so beside a steep edge they take in its tail.", "The rest of the states lies in shells that aren't named, such as most elements' outer s, or in no orbital, as between the atoms. Most metals' empty p shells aren't projected on, so their neighbours' counts and shares take in part of that weight.", "The empty d shell of Ca is projected on for the shares, and not for the counts.", "The d shell of Ca is wide enough to take in part of the neighbours' states, so its weight at the Fermi level can be too high.", "These states are calculated without spin–orbit coupling, which would split Sb 5p."], "caution": "The crystal's structure or ground state is in some doubt; see the notes after the results.", "structure": {"cell": {"a": 8.19, "c": 4.722}, "sites": [["Ca", "3f", 0.4077, 0, 0], ["Ca", "3g", 0.7527, 0, 0.5], ["Ga", "1a", 0, 0, 0], ["Sb", "2d", "1/3", "2/3", 0.5]], "relaxed_in": "r²SCAN+rVV10", "starting_structure": "a calculated one from the Alexandria database"}, "values": {"filled_shells": {"Ga 4s": {"electrons_per_atom": 1.6, "centre_eV": -6.02, "lower_mark_eV": -6.4, "upper_mark_eV": -4.2}, "Ga 4p": {"electrons_per_atom": 3.9, "centre_eV": -1.29, "lower_mark_eV": -2.4, "upper_mark_eV": -0.6}, "Sb 5s": {"electrons_per_atom": 1.8, "centre_eV": -9.68, "lower_mark_eV": -9.9, "upper_mark_eV": -8.4}, "Sb 5p": {"electrons_per_atom": 4.9, "centre_eV": -2.85, "lower_mark_eV": -3.8, "upper_mark_eV": -1.7}}, "states_at_the_fermi_level_per_eV_per_atom": 0.27, "mean_states_per_eV_per_atom_in_ranges_from_the_fermi_level": {"−1.5 to 0 eV": 0.44, "−0.3 to 0 eV": 0.33, "0 to 0.3 eV": 0.39, "0 to 1.5 eV": 0.89}, "shares_at_the_fermi_level_percent": {"Ca 3d": 69, "Ga 4p": 3, "Sb 5p": 3, "Ga 4s": 1, "the rest": 22}, "states_at_the_fermi_level_per_eV_per_atom_of_its_element": {"Ca 3d": 0.28, "Ga 4s": 0.034, "Ga 4p": 0.083, "Sb 5s": 0.003, "Sb 5p": 0.039}}, "ground_state": {"method": "r²SCAN+rVV10", "program": "our DFT code", "energy_above_hull_meV_per_atom": 22, "magnetic_order": "ferromagnetic", "kind_of_order_is_decided_in_this_method": false}, "notes_on_the_results": {"notes": ["Within 1.5 eV of the Fermi level the density of states, per eV and atom and averaged over about 0.1 eV, is highest (1.27) at −1.25 eV. It stays above half of that from −1.48 to −1.07 eV. Within 1.5 eV of the Fermi level it is lowest (0.10) at −0.80 eV.", "The remaining notes are on the crystal's structure and ground state.", "DFT often gives a metal weak moments that the real one lacks, so this one's may not be real."]}, "run_times": {"this_property": ["Our DFT code, r²SCAN+rVV10 single point with density of states, 2 runs (9 atoms, 200 k-points, 1,400-point k-mesh for the density of states, spin-polarised): 71 to 88 s each on 16 vCPUs (AMD EPYC).", "Of these, the runs added for the analysis of the shells (methods run: r²SCAN+rVV10) used 19 vCPU-minutes.", "Of these, the runs added for the analysis of the Fermi level (methods run: r²SCAN+rVV10) used 23 vCPU-minutes.", "A calculation may also rest on runs that weren't added for it."]}}